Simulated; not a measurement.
{"series": "ZnO with n Cd on cation sites, in a cell of 48 formula units, as a film at -1% strain", "what_changes": "the number n", "about": "These values are gathered from the members' own records, and the series may have further members that aren't given here. A pair of members is compared in the methods that have both. The methods disagree on it if two put it in opposite orders, each by more than any stated margin, and it's otherwise too close to tell if one is within that margin. Signs are counted likewise. A percentage is null where the mean size is within the margin. Agreement between methods doesn't show that they're right.", "quantities": [{"quantity": "the wurtzite phase's gap, in eV", "methods_and_checks": ["DFT, from structures that the learned potential PET-MAD proposed. Each semilocal functional has its own relaxations, and any other method is a single point on those of r²SCAN+rVV10. A film is a bulk cell, strained from its own composition's stress-free wurtzite phase. The gap counts a defect's level. The nearest checks against measurements follow. The HSE06 gap, against AlScN, AlBN, AlYN and ZnMgO films: 12% off on 13 values (mark 10%); the changes are 39% off; 7 of 8 go the right way. This missed our marks."], "members": [{"member": "n = 0 (Zn48O48)", "r²SCAN+rVV10": 1.2, "r²SCAN": 1.25, "PBEsol": 0.71, "LDA": 0.8, "HSE06": 2.56, "G₀W₀@r²SCAN": 3.09}, {"member": "n = 4 (Zn44Cd4O48)", "r²SCAN+rVV10": 1.02, "r²SCAN": 1.07, "PBEsol": 0.55, "LDA": 0.62, "HSE06": 2.34}, {"member": "n = 12 (Zn36Cd12O48)", "r²SCAN+rVV10": 0.74, "r²SCAN": 0.79, "PBEsol": 0.29, "LDA": 0.34, "HSE06": 1.99}], "agreement": {"margin": 0.03, "all methods": {"on_each_member's_sign": {"agree": 3, "disagree": 0}, "on_each_pair's_order": {"agree": 3, "disagree": 0}}, "r²SCAN against r²SCAN+rVV10": {"on_each_member's_sign": {"agree": 3, "disagree": 0}, "on_each_pair's_order": {"agree": 3, "disagree": 0}, "mean_difference": 0.05, "mean_absolute_difference_as_percent_of_the_mean_size": 5.1, "mean_absolute_difference_in_changes_between_members_as_percent_of_their_mean_size": 0.0}, "PBEsol against r²SCAN+rVV10": {"on_each_member's_sign": {"agree": 3, "disagree": 0}, "on_each_pair's_order": {"agree": 3, "disagree": 0}, "mean_difference": -0.47, "mean_absolute_difference_as_percent_of_the_mean_size": 47.6, "mean_absolute_difference_in_changes_between_members_as_percent_of_their_mean_size": 8.7}, "LDA against r²SCAN+rVV10": {"on_each_member's_sign": {"agree": 3, "disagree": 0}, "on_each_pair's_order": {"agree": 3, "disagree": 0}, "mean_difference": -0.4, "mean_absolute_difference_as_percent_of_the_mean_size": 40.5, "mean_absolute_difference_in_changes_between_members_as_percent_of_their_mean_size": 0.0}, "HSE06 against r²SCAN+rVV10": {"on_each_member's_sign": {"agree": 3, "disagree": 0}, "on_each_pair's_order": {"agree": 3, "disagree": 0}, "mean_difference": 1.31, "mean_absolute_difference_as_percent_of_the_mean_size": 132.8, "mean_absolute_difference_in_changes_between_members_as_percent_of_their_mean_size": 23.9}}}, {"quantity": "the barrier to uniform reversal by the layered hexagonal structure, in meV per formula unit", "methods_and_checks": ["DFT, from structures that the learned potential PET-MAD proposed. Each semilocal functional has its own relaxations, and any other method is a single point on those of r²SCAN+rVV10. A film is a bulk cell, strained from its own composition's stress-free wurtzite phase. A barrier is its top over the starting state, so it leaves out the larger climb from any lower structure on the way. Barriers have no measured values. The nearest checks against measurements follow, for r²SCAN+rVV10. The steepest slope of a uniform reversal's energy against its polarisation, in stress-free cells, against alloy films' coercive fields: 4.0 times as large on 9 values (mark 50%). This missed our marks. In clamped AlScN it's 6 times. Films switch by nuclei and moving walls. That slope's relative changes, against those of coercive fields: the changes are 39% off; 12 of 14 go the right way. This met our marks."], "members": [{"member": "n = 0 (Zn48O48)", "r²SCAN+rVV10": 313.3, "r²SCAN": 306.3, "PBEsol": 302.7, "LDA": 331.6, "HSE06": 344.3, "RPA@r²SCAN": 342.1}, {"member": "n = 4 (Zn44Cd4O48)", "r²SCAN+rVV10": 288.1, "r²SCAN": 294.6, "PBEsol": 287.3, "LDA": 313.1, "HSE06": 354.7}, {"member": "n = 12 (Zn36Cd12O48)", "r²SCAN+rVV10": 250.8, "r²SCAN": 269.8, "PBEsol": 269.9, "LDA": 283.4, "HSE06": 346.2}], "agreement": {"margin": 2.0, "all methods": {"on_each_member's_sign": {"agree": 3, "disagree": 0}, "on_each_pair's_order": {"agree": 1, "disagree": 1, "too_close_to_tell": 1}}, "r²SCAN against r²SCAN+rVV10": {"on_each_member's_sign": {"agree": 3, "disagree": 0}, "on_each_pair's_order": {"agree": 3, "disagree": 0}, "mean_difference": 6.17, "mean_absolute_difference_as_percent_of_the_mean_size": 3.8, "mean_absolute_difference_in_changes_between_members_as_percent_of_their_mean_size": 41.6}, "PBEsol against r²SCAN+rVV10": {"on_each_member's_sign": {"agree": 3, "disagree": 0}, "on_each_pair's_order": {"agree": 3, "disagree": 0}, "mean_difference": 2.57, "mean_absolute_difference_as_percent_of_the_mean_size": 3.6, "mean_absolute_difference_in_changes_between_members_as_percent_of_their_mean_size": 47.5}, "LDA against r²SCAN+rVV10": {"on_each_member's_sign": {"agree": 3, "disagree": 0}, "on_each_pair's_order": {"agree": 3, "disagree": 0}, "mean_difference": 25.3, "mean_absolute_difference_as_percent_of_the_mean_size": 8.9, "mean_absolute_difference_in_changes_between_members_as_percent_of_their_mean_size": 22.9}, "HSE06 against r²SCAN+rVV10": {"on_each_member's_sign": {"agree": 3, "disagree": 0}, "on_each_pair's_order": {"agree": 1, "disagree": 1, "too_close_to_tell": 1}, "mean_difference": 64.3, "mean_absolute_difference_as_percent_of_the_mean_size": 22.6, "mean_absolute_difference_in_changes_between_members_as_percent_of_their_mean_size": 103.0}}}, {"quantity": "the barrier on the lowest free path found, in meV per formula unit", "methods_and_checks": ["DFT, from structures that the learned potential PET-MAD proposed. Each semilocal functional has its own relaxations, and any other method is a single point on those of r²SCAN+rVV10. A film is a bulk cell, strained from its own composition's stress-free wurtzite phase. A barrier is its top over the starting state, so it leaves out the larger climb from any lower structure on the way. On a free path the rows of atoms needn't reverse in step, so its barrier depends on the cell's size. The main method is r²SCAN+rVV10. The other methods have only the saddle that is highest in the main one. Barriers have no measured values. The nearest checks against measurements follow, for r²SCAN+rVV10. The steepest slope of a uniform reversal's energy against its polarisation, in stress-free cells, against alloy films' coercive fields: 4.0 times as large on 9 values (mark 50%). This missed our marks. In clamped AlScN it's 6 times. Films switch by nuclei and moving walls. That slope's relative changes, against those of coercive fields: the changes are 39% off; 12 of 14 go the right way. This met our marks."], "members": [{"member": "n = 0 (Zn48O48)", "r²SCAN+rVV10": 75.1, "r²SCAN": 68.5, "PBEsol": 65.9, "LDA": 74.6, "HSE06": 64.0}, {"member": "n = 4 (Zn44Cd4O48)", "r²SCAN+rVV10": 68.5, "r²SCAN": 61.6, "PBEsol": 59.0, "LDA": 67.4, "HSE06": 55.2}, {"member": "n = 12 (Zn36Cd12O48)", "r²SCAN+rVV10": 65.7, "r²SCAN": 60.0, "PBEsol": 57.7, "LDA": 65.2, "HSE06": 57.2}], "agreement": {"margin": 2.0, "all methods": {"on_each_member's_sign": {"agree": 3, "disagree": 0}, "on_each_pair's_order": {"agree": 2, "disagree": 0, "too_close_to_tell": 1}}, "r²SCAN against r²SCAN+rVV10": {"on_each_member's_sign": {"agree": 3, "disagree": 0}, "on_each_pair's_order": {"agree": 2, "disagree": 0, "too_close_to_tell": 1}, "mean_difference": -6.4, "mean_absolute_difference_as_percent_of_the_mean_size": 9.2, "mean_absolute_difference_in_changes_between_members_as_percent_of_their_mean_size": 12.8}, "PBEsol against r²SCAN+rVV10": {"on_each_member's_sign": {"agree": 3, "disagree": 0}, "on_each_pair's_order": {"agree": 2, "disagree": 0, "too_close_to_tell": 1}, "mean_difference": -8.9, "mean_absolute_difference_as_percent_of_the_mean_size": 12.8, "mean_absolute_difference_in_changes_between_members_as_percent_of_their_mean_size": 16.0}, "LDA against r²SCAN+rVV10": {"on_each_member's_sign": {"agree": 3, "disagree": 0}, "on_each_pair's_order": {"agree": 3, "disagree": 0}, "mean_difference": -0.7, "mean_absolute_difference_as_percent_of_the_mean_size": 1.0, "mean_absolute_difference_in_changes_between_members_as_percent_of_their_mean_size": 6.4}, "HSE06 against r²SCAN+rVV10": {"on_each_member's_sign": {"agree": 3, "disagree": 0}, "on_each_pair's_order": {"agree": 2, "disagree": 0, "too_close_to_tell": 1}, "mean_difference": -11.0, "mean_absolute_difference_as_percent_of_the_mean_size": 15.7, "mean_absolute_difference_in_changes_between_members_as_percent_of_their_mean_size": 51.1}}}, {"quantity": "the polarisation that reverses by the layered hexagonal structure, in μC/cm²", "methods_and_checks": ["DFT, from structures that the learned potential PET-MAD proposed. Each semilocal functional has its own relaxations, and any other method is a single point on those of r²SCAN+rVV10. A film is a bulk cell, strained from its own composition's stress-free wurtzite phase. The nearest checks against measurements follow, for r²SCAN+rVV10. The polarisation, against the remanent one of AlScN, AlBN, AlYN, AlGdN, GaScN and ZnMgO films: 7% off on 15 values (mark 10%); the changes are 37% off; 6 of 6 go the right way. This met our marks."], "members": [{"member": "n = 0 (Zn48O48)", "r²SCAN+rVV10": 90.0, "r²SCAN": 89.2, "PBEsol": 89.9, "LDA": 92.6}, {"member": "n = 4 (Zn44Cd4O48)", "r²SCAN+rVV10": 87.9, "r²SCAN": 87.1, "PBEsol": 87.9, "LDA": 90.7}, {"member": "n = 12 (Zn36Cd12O48)", "r²SCAN+rVV10": 83.8, "r²SCAN": 83.1, "PBEsol": 84.1, "LDA": 86.7}], "agreement": {"margin": 0.3, "all methods": {"on_each_member's_sign": {"agree": 3, "disagree": 0}, "on_each_pair's_order": {"agree": 3, "disagree": 0}}, "r²SCAN against r²SCAN+rVV10": {"on_each_member's_sign": {"agree": 3, "disagree": 0}, "on_each_pair's_order": {"agree": 3, "disagree": 0}, "mean_difference": -0.767, "mean_absolute_difference_as_percent_of_the_mean_size": 0.9, "mean_absolute_difference_in_changes_between_members_as_percent_of_their_mean_size": 1.6}, "PBEsol against r²SCAN+rVV10": {"on_each_member's_sign": {"agree": 3, "disagree": 0}, "on_each_pair's_order": {"agree": 3, "disagree": 0}, "mean_difference": 0.0667, "mean_absolute_difference_as_percent_of_the_mean_size": 0.2, "mean_absolute_difference_in_changes_between_members_as_percent_of_their_mean_size": 6.5}, "LDA against r²SCAN+rVV10": {"on_each_member's_sign": {"agree": 3, "disagree": 0}, "on_each_pair's_order": {"agree": 3, "disagree": 0}, "mean_difference": 2.77, "mean_absolute_difference_as_percent_of_the_mean_size": 3.2, "mean_absolute_difference_in_changes_between_members_as_percent_of_their_mean_size": 4.8}}}]}